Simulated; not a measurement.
{"formula": "Mg3CdTe4", "space_group": "P-43m", "property": "a dopant's or impurity's charge states, levels and formation energy", "of": {"defect": "K on Cd's site"}, "series": ["Guests on Cd's site in Mg3CdTe4 (P-43m)", "K on Cd's site in different crystals"], "results": {"r²SCAN+rVV10": {"method": {"name": "r²SCAN+rVV10 supercell at one k-point, searched from several starting structures in PBEsol, corrected for its size, and set against HSE06's band edges, with the energies of the states that are stable or nearly so from a larger supercell of 96 atoms", "program": "VASP 6.6.1 for the supercells and the alignment of the band edges, and our DFT code for the host's permittivities, gap in HSE06 and competing phases, with our own scripts for the search, the relaxations and the size correction", "known_error": "As it's run here, 23 levels of single acceptors were 0.20 eV from measured ones on average, or 48% of their mean depth, and mostly too deep. It gave no value for 1 more, which may be the harder ones. The tests of the method as it's run here weren't blind: the calculation, and our rules for which values count, were refined after results on those cases had been seen, though nothing was fitted to them. With earlier builds and no larger supercell, a blind test missed our pass mark on 15 acceptors, whose depths were 0.20 eV from measured ones on average (75% of the mean depth), and mostly too large. Localised holes have come out as much as 0.8 eV too deep, which for Zn in Ga₂O₃ was 108% of the measured depth. Formation energies were checked only for 8 interstitial 3d metals in Si, and were 0.43 eV (16%) from measured ones on average, and mostly too low.", "formation_energies": "They are VASP's, all raised by 0.01 eV, which is our DFT code's difference from it on single points at a charge of −1, each with its own elements. That is because VASP's PAW files here are lighter."}, "values": {"host_band_gap_in_HSE06_eV": 2.75, "stable_charges": [0, -1], "further_charges_may_be_stable": true, "transition_levels": [{"charges": "0/-1", "rests_on": "the carrier's orbital in the distorted cell without it, which avoids self-interaction", "above_valence_band_eV": 0.9, "below_conduction_band_eV": 1.85, "kind": "hole localised at the defect"}], "formation_energy_with_fermi_level_at_valence_band_top_eV": {"0": 1.77, "-1": 2.67}, "formation_energy_with_fermi_level_in_mid_gap_eV": 1.3, "growth_for_these_energies": {"favours_the_defect": "most", "chemical_potentials_from_elements_at_0_K_eV": {"K": -2.04, "Cd": -0.94}, "in_equilibrium_with": ["solid CdTe from the Materials Project", "solid MgTe₂ from the Materials Project", "solid MgTe from the Materials Project", "solid K₂Mg₃Te₄ (structure by analogy)"]}, "unpaired_electrons": {"0": 1, "-1": 0}, "capture_of_a_carrier": {"charge_before": 0, "captures": "electron", "zero_phonon_line_eV": 1.85, "relaxation_energy_eV": 0.28, "mean_phonon_energy_meV": 24, "huang_rhys_factor": null, "classical_barrier_to_nonradiative_capture_eV": 2.25, "emission_peak_if_radiative_eV": 1.57, "emission_width_at_300_K_eV": 0.29}}, "bader_charges": {"method": "Bader's partition of r²SCAN+rVV10's density in our DFT code, on VASP's structures and spins, in units of e. They are usually much smaller than formal charges.", "by_the_cell's_charge": {"−1": {"guest": 0.77, "atom_that_it_replaces": 0.62, "nearest_neighbours": [{"element": "Te", "count": 4, "mean_charge": -1.57, "in_the_perfect_crystal": -1.36}]}}}, "second_code": {"method": "Our DFT code repeated the stable states in r²SCAN+rVV10 as single points on VASP's structures and spins, with its own PAW files and its own energies of the elements. It then searched each for a lower electronic state, with the spin free and the atoms held. The structures, the band edges, any change in a larger supercell and any hydrogen-like estimate are taken from the first calculation, so those aren't checked. For a localised carrier only the closed shell at its structure was repeated, since its energy is taken from that.", "levels_above_valence_band": {"(0/−1)": {"VASP_eV": 0.9, "dft_eV": 0.91, "difference_as_percent_of_the_gap": 0.1}}, "formation_energy_from_the_elements_in_mid_gap": {"VASP_eV": 0.18, "dft_eV": 0.19, "difference_as_percent": 5.4}, "search_by_charge": {"−1": "It found no state more than 0.05 eV lower."}}}, "HSE06": {"method": {"name": "HSE06 supercell at one k-point, with the atoms relaxed from where r²SCAN+rVV10 left them after a search in PBEsol, and corrected for its size, with r²SCAN+rVV10's changes of energy in a larger supercell of 96 atoms", "program": "Our DFT code, after the semilocal runs in VASP 6.6.1, with our own scripts for the search, the relaxations and the size correction", "known_error": "As it's run here, 22 levels of single acceptors were 0.12 eV from measured ones on average, or 29% of their mean depth. It gave no value for 2 more, which may be the harder ones. The tests of the method as it's run here weren't blind: the calculation, and our rules for which values count, were refined after results on those cases had been seen, though nothing was fitted to them. It usually binds a localised hole less deeply than the study in r²SCAN does."}, "values": {"host_band_gap_eV": 2.75, "stable_charges": [1, 0, -1], "further_charges_may_be_stable": true, "transition_levels": [{"charges": "+1/0", "above_valence_band_eV": 0.05, "below_conduction_band_eV": 2.7}, {"charges": "0/-1", "above_valence_band_eV": 0.54, "below_conduction_band_eV": 2.21}]}, "second_code": {"method": "For a random sample, VASP repeated this study in HSE06 with its own PAW files, from the same structures of r²SCAN's, which it relaxed. It shares the host's gap, the step from the supercell's k-point to the valence-band top, the permittivity and r²SCAN's changes in a larger supercell. It tried only the spins that r²SCAN had, and made no search for a lower state.", "levels_above_valence_band": {"(+1/0)": {"dft_eV": 0.05, "VASP_eV": 0.05, "difference_as_percent_of_the_gap": 0.0}, "(0/−1)": {"dft_eV": 0.55, "VASP_eV": 0.54, "difference_as_percent_of_the_gap": -0.2}}, "formation_energy_from_the_elements_in_mid_gap": {"dft_eV": 0.43, "VASP_eV": 0.42, "difference_as_percent": -1.6}}}, "DD-RSH-CAM": {"method": {"name": "DD-RSH-CAM supercell at one k-point, with the atoms relaxed from where r²SCAN+rVV10 left them after a search in PBEsol, and corrected for its size, with r²SCAN+rVV10's changes of energy in a larger supercell of 96 atoms", "program": "Our DFT code, after the semilocal runs in VASP 6.6.1, with our own scripts for the search, the relaxations and the size correction", "known_error": "As it's run here, 20 levels of single acceptors were 0.53 eV from measured ones on average, or 122% of their mean depth, and mostly too deep. We count that as a miss. It gave no value for 4 more, which may be the harder ones. The tests of the method as it's run here weren't blind: the calculation, and our rules for which values count, were refined after results on those cases had been seen, though nothing was fitted to them. Localised holes have come out over 1 eV too deep, which for Li in MgO is over 150% of the measured depth."}, "values": {"host_band_gap_eV": 3.36, "stable_charges": [2, 1, 0, -1], "further_charges_may_be_stable": true, "transition_levels": [{"charges": "+2/+1", "above_valence_band_eV": 0.18, "below_conduction_band_eV": 3.18}, {"charges": "+1/0", "above_valence_band_eV": 0.32, "below_conduction_band_eV": 3.04}, {"charges": "0/-1", "above_valence_band_eV": 0.82, "below_conduction_band_eV": 2.54}]}, "second_code": {"method": "For a random sample, VASP repeated this study in DD-RSH-CAM with its own PAW files, from the same structures of r²SCAN's, which it relaxed. It shares the host's gap, the step from the supercell's k-point to the valence-band top, the permittivity and r²SCAN's changes in a larger supercell. It tried only the spins that r²SCAN had, and made no search for a lower state.", "levels_above_valence_band": {"(+2/+1)": {"dft_eV": 0.18, "VASP_eV": 0.19, "difference_as_percent_of_the_gap": 0.3}, "(+1/0)": {"dft_eV": 0.32, "VASP_eV": 0.34, "difference_as_percent_of_the_gap": 0.6}, "(0/−1)": {"dft_eV": 0.82, "VASP_eV": 0.84, "difference_as_percent_of_the_gap": 0.7}}}}}, "formation_energy_from_the_elements_in_mid_gap": {"about": "The guest comes from its element at 0 K, and any atom that it replaces returns to its own, so no compound limits their chemical potentials. The Fermi level is in the middle of HSE06's gap, and each method has its own lowest charge there. The elements have r²SCAN's structures and magnetic orders in each method, but for weak moments and moves worth under 0.05 eV, and any change that r²SCAN found in a larger supercell is added in each. Unless it's noted otherwise, the r²SCAN and rev-vdW-DF2 values are VASP's, shifted by our DFT code's difference from it on single points in r²SCAN. The HSE06 value comes from the same code and supercells as its levels, with no dispersion forces. The rev-vdW-DF2 value comes from single points in VASP on r²SCAN's structures and spins, at each charge within 0.5 eV of the lowest in r²SCAN. HSE06's and rev-vdW-DF2's formation energies haven't been checked against measurements.", "r²SCAN+rVV10": {"program": "VASP, shifted towards our DFT code", "charge": -1, "energy_eV": 0.19}, "HSE06": {"program": "our DFT code", "charge": -1, "energy_eV": 0.43, "by_charge_with_fermi_level_at_valence_band_top_eV": {"+1": 1.21, "0": 1.26, "−1": 1.8}}, "rev-vdW-DF2": {"program": "VASP, shifted towards our DFT code", "charge": -1, "energy_eV": 0.28}, "agreement": {"on_the_sign": "they agree", "spread_eV": 0.24, "spread_as_percent_of_the_mean_size": 80}}, "explaining_quantities": {"about": "These are for the first supercell, and the charges that came out stable, except those whose energy is only an estimate. Each functional relaxes from the last one's structure, and stops once it's predicted to gain under 8 meV more (16 in r²SCAN, after its first step), so distances may be a few hundredths of an Å off its own minimum, or still the last one's. One k-point can split bonds that should be equal, by as much as 6% for a soft centre in a narrow gap, and so a splitting of that size doesn't show a real distortion. A guest's move off its site may be false too. Orbitals are Kohn–Sham ones at the supercell's one k-point, which misses the band edges, and count from that functional's own valence-band top with no correction for the cell's charge, so they aren't transition levels. The nearest atoms needn't all be bonded.", "host_band_edges_on_r²SCAN+rVV10's_structure_with_the_mean_potentials_aligned": {"r²SCAN+rVV10": {"valence_band_top_eV": 0.0, "conduction_band_bottom_eV": 2.4}, "HSE06": {"valence_band_top_eV": -0.29, "conduction_band_bottom_eV": 2.46}}, "host_static_permittivity_in_r²SCAN_principal_values": [7.9, 7.9, 7.9], "r²SCAN+rVV10": {"moments_and_shares": "within VASP's atomic spheres", "nearest_atoms_of_the_replaced_atom_Å": {"Te": [2.83, 2.83, 2.83, 2.83]}, "by_charge": {"0": {"nearest_atoms_Å": {"Te": [3.2, 3.2, 3.22, 3.22]}, "guest_off_its_site_Å": 0.45, "largest_move_of_a_host_atom_Å": 0.81, "percent_of_the_trapped_carrier_on_the_guest": 6}, "-1": {"no_atom_moved_in_this_functional": true, "nearest_atoms_Å": {"Te": [3.21, 3.21, 3.21, 3.22]}, "guest_off_its_site_Å": 0.04, "largest_move_of_a_host_atom_Å": 0.41, "the_cell's_moment_μB": 0, "highest_filled_orbital": {"eV": 0.21, "percent_on_the_guest": 3}, "lowest_empty_orbital": {"eV": 3.33, "percent_on_the_guest": 0}}}}, "HSE06": {"moments_and_shares": "Hirshfeld's and Voronoi's, in our DFT code", "nearest_atoms_of_the_replaced_atom_Å": {"Te": [2.83, 2.83, 2.83, 2.83]}, "by_charge": {"+1": {"nearest_atoms_Å": {"Te": [3.3, 3.31, 3.32, 3.33]}, "guest_off_its_site_Å": 0.8, "largest_move_of_a_host_atom_Å": 0.89, "the_cell's_moment_μB": 2, "moment_on_the_guest_μB": 0.08, "highest_filled_orbital": {"eV": -0.12, "percent_on_the_guest": 3}, "lowest_empty_orbital": {"eV": 0.53, "percent_on_the_guest": 4}}, "0": {"nearest_atoms_Å": {"Te": [3.23, 3.24, 3.24, 3.28]}, "guest_off_its_site_Å": 0.47, "largest_move_of_a_host_atom_Å": 0.91, "the_cell's_moment_μB": 1, "moment_on_the_guest_μB": 0.04, "highest_filled_orbital": {"eV": 0.09, "percent_on_the_guest": 4}, "lowest_empty_orbital": {"eV": 0.61, "percent_on_the_guest": 5}}, "-1": {"nearest_atoms_Å": {"Te": [3.19, 3.19, 3.19, 3.19]}, "guest_off_its_site_Å": 0.04, "largest_move_of_a_host_atom_Å": 0.39, "the_cell's_moment_μB": 0, "highest_filled_orbital": {"eV": 0.15, "percent_on_the_guest": 5}, "lowest_empty_orbital": {"eV": 3.79, "percent_on_the_guest": 0}}}}, "DD-RSH-CAM": {"moments_and_shares": "Hirshfeld's and Voronoi's, in our DFT code", "nearest_atoms_of_the_replaced_atom_Å": {"Te": [2.84, 2.84, 2.84, 2.84]}, "by_charge": {"+2": {"nearest_atoms_Å": {"Te": [3.12, 3.18, 3.36, 3.42]}, "guest_off_its_site_Å": 1.17, "largest_move_of_a_host_atom_Å": 0.99, "the_cell's_moment_μB": 1, "moment_on_the_guest_μB": 0.05, "highest_filled_orbital": {"eV": 0.21, "percent_on_the_guest": 6}, "lowest_empty_orbital": {"eV": 1.32, "percent_on_the_guest": 6}}, "+1": {"nearest_atoms_Å": {"Te": [3.29, 3.3, 3.32, 3.32]}, "guest_off_its_site_Å": 0.79, "largest_move_of_a_host_atom_Å": 0.87, "the_cell's_moment_μB": 2, "moment_on_the_guest_μB": 0.09, "highest_filled_orbital": {"eV": -0.12, "percent_on_the_guest": 3}, "lowest_empty_orbital": {"eV": 1.08, "percent_on_the_guest": 5}}, "0": {"nearest_atoms_Å": {"Te": [3.22, 3.23, 3.23, 3.28]}, "guest_off_its_site_Å": 0.46, "largest_move_of_a_host_atom_Å": 0.9, "the_cell's_moment_μB": 1, "moment_on_the_guest_μB": 0.04, "highest_filled_orbital": {"eV": 0.1, "percent_on_the_guest": 5}, "lowest_empty_orbital": {"eV": 1.15, "percent_on_the_guest": 6}}, "-1": {"nearest_atoms_Å": {"Te": [3.18, 3.18, 3.18, 3.18]}, "guest_off_its_site_Å": 0.04, "largest_move_of_a_host_atom_Å": 0.37, "the_cell's_moment_μB": 0, "highest_filled_orbital": {"eV": 0.16, "percent_on_the_guest": 5}, "lowest_empty_orbital": {"eV": 4.41, "percent_on_the_guest": 0}}}}}, "structure": {"host": {"relaxed_in": "r²SCAN+rVV10", "relaxed_by": "our DFT code", "cell": {"a": 6.458}, "sites": [["Mg", "3c", 0, 0.5, 0.5], ["Cd", "1a", 0, 0, 0], ["Te", "4e", 0.2529, 0.2529, 0.2529]], "starting_structure": "an ordered model of a disordered alloy, made by putting other elements into a structure from the Materials Project or the Crystallography Open Database and relaxing it with the learned potential PET-OMat"}, "defect_in_r²SCAN+rVV10": {"supercell_vectors_Å": [[6.458, -6.458, 6.458], [6.458, -6.458, -6.458], [6.458, 12.917, 0.0]], "the_16_nearest_atoms_from_the_guest_by_charge_Å": {"0": [["Te", -1.87, -1.88, 1.79], ["Te", 2.01, 2.02, 1.46], ["Te", 1.96, -1.5, -2.07], ["Te", -1.49, 1.98, -2.06], ["Mg", 0.34, -3.12, 3.07], ["Mg", -3.15, 0.32, 3.07], ["Mg", -3.15, -3.15, -0.38], ["Mg", 3.52, 0.31, 2.95], ["Mg", 0.3, 3.52, 2.95], ["Mg", 3.52, -2.95, -0.39], ["Mg", -2.98, 3.51, -0.37], ["Mg", -3.0, 0.31, -3.59], ["Mg", 0.29, -3.0, -3.6], ["Mg", 3.47, 3.49, -0.28], ["Mg", 3.46, 0.21, -3.56], ["Mg", 0.2, 3.49, -3.56]], "-1": [["Te", -1.87, -1.88, 1.81], ["Te", 1.86, 1.87, 1.83], ["Te", 1.82, -1.85, -1.9], ["Te", -1.84, 1.83, -1.9], ["Mg", -3.29, 3.23, -0.08], ["Mg", 3.26, 0.02, 3.26], ["Mg", 3.26, -3.26, -0.08], ["Mg", 0.02, 3.27, 3.26], ["Mg", -3.28, -0.05, 3.25], ["Mg", -0.04, -3.29, 3.26], ["Mg", 3.27, 3.29, 0.0], ["Mg", -3.29, -3.3, 0.0], ["Mg", 3.27, -0.05, -3.33], ["Mg", -0.05, 3.28, -3.34], ["Mg", -3.29, 0.03, -3.33], ["Mg", 0.02, -3.3, -3.33]]}}}, "notes": {"on all the methods": ["Charges from +3 to −1 were calculated, in a supercell of 48 atoms whose images lie 11.2 Å apart. There, at one mean-value k-point, away from Γ, VASP relaxed 69 defect structures with PBEsol, and then, with r²SCAN+rVV10, the best at each charge that the defect held. A relaxation stops, often at its first step in the second functional, once it is predicted to gain under 4 meV more in the first or 8 meV in the second (16 after its first step), and that gain is counted. One that runs out of steps may have up to 50 meV left. The size correction (after Kumagai and Oba) uses a static permittivity of 7.9. Of the structures in PBEsol, 40 began from random distortions, at charges of +2, +1, 0 and −1, and three of these came to no usable end. Where PBEsol left other forms near the best there, the lowest few were relaxed in r²SCAN+rVV10 too. Last, ten in PBEsol began from the best structure of a nearby charge. That stage found no clearly lower state that is counted. Since the first supercell's size can decide between close structures, one more of them, at a charge of −1, was relaxed in r²SCAN+rVV10 in a larger one too. No clearly lower state came of that.", "Only the nearest neighbours are listed, so longer bonds may be left out.", "Every value leaves out spin–orbit coupling, which in r²SCAN+rVV10 narrows the host's gap by 0.26 eV (11%).", "The host was relaxed with its symmetry kept. On a coarser k-mesh that both codes took, VASP's gap with the supercell's PAW files differs from our DFT code's in HSE06 by −0.081 eV (−3.0%), and in DD-RSH-CAM by −0.085 eV (−2.5%). The conduction-band bottom is set by our DFT code's gap, so depths below it from VASP's cells would change by as much against VASP's own.", "DD-RSH-CAM's share of exact exchange comes from the electronic permittivity in r²SCAN, and wasn't made self-consistent. Fitted to the screening in the random-phase approximation on r²SCAN's bands, its inverse range is 1.11 Å⁻¹.", "The search can still miss a lower structure. In 91 settled defects of a random sample, twelve further random starting structures at each charge that they held lowered the least energy at some Fermi level by over 0.1 eV in 11, in r²SCAN's first supercell. The median of those falls was 0.4 eV (17% of the gap), and the largest 1.9 eV. Counting unstable charges too, 27 of 424 states fell by over 0.1 eV. This record's values include no such further random structures.", "To scale any error here, 0.1 eV is 3.6% of this crystal's gap in HSE06. The tests and other runs of ours that the methods' notes cite mostly used earlier builds of the programs."], "on r²SCAN+rVV10": ["Aligned by the mean electrostatic potential, HSE06's valence-band top lies 0.29 eV below r²SCAN+rVV10's, and its conduction-band bottom 0.06 eV above r²SCAN+rVV10's, whose gap is 2.40 eV with the supercell's settings. Unless it is said below, a deep level stays put while those edges move, so its depth changes by that edge's shift.", "With r²SCAN+rVV10, VASP also relaxed the states that are stable or nearly so in a larger supercell, of 96 atoms whose images lie 15.8 Å apart, and corrected them likewise. That changed their energies by −0.02 eV at 0 with the hole trapped and +0.02 eV at −1. One more state was run in that cell, but at a charge of 0 in a form that isn't r²SCAN+rVV10's stable one, a carrier that was held in the first cell didn't stay localised there by our test, which can be too strict, so its energy is less sure. The results include those changes, while the structures and the relaxation that follows a capture are the first cell's. Any other charge takes the change of the nearest one that was repeated without a trapped carrier. Counting from the valence-band top, the first cell alone gave (0/−1) at 0.86 eV.", "At the level (0/−1) the hole is localised on a single Te (one with 1 K and 3 Mg neighbours). Its energy is taken from the orbital that it empties, in the distorted cell with that orbital filled, since r²SCAN would spread it out, and moves with the valence-band top from r²SCAN to HSE06. It isn't known whether the defect can turn positive, since no starting structure put a second hole into the first one's distortion.", "At a charge of −1, it has 4 Te at 3.21 Å, where Cd had 4 Te at 2.83 Å. At a charge of 0 the defect has the localised hole. 62% of its orbital is on one Te, with 6% on another Te nearby. The first Te's 3 bonds to Mg, of 2.72 Å, lengthen by 0.12 Å, and its bond to K, of 3.21 Å, shortens by 0.01 Å. The Te moves 0.29 Å relative to those neighbours.", "These energies put the crystal 1 meV per atom above its competing phases of other formulas, which is within the functional's error, so it is taken as level with them, which narrows the chemical potentials' range or fixes them.", "At a charge of 0 the defect can capture an electron from the conduction-band bottom, which frees 1.85 eV. The atoms then move, by 6.9 amu^½ Å in mass-weighted distance, and give 0.28 eV to phonons, so the emission peaks at 1.57 eV. Of that relaxation, 0.07 eV is the correction for the cell's size, mostly for the ions' polarisation beyond it. The motion and its forces are only those within the cell. By the forces that set off that motion, the phonons' mean energy is 24 meV. That makes the band 0.19 eV wide at half its height in the cold, and 0.29 eV at 300 K. The two states' parabolas cross 2.3 eV up, which is the classical barrier to capture without light. Any error in HSE06's gap passes into these energies. Stiff modes rule the phonons' mean energy, and far softer ones the atoms' motion, so that Huang–Rhys factor can't be trusted. In our tests of an earlier version of this method in GaN, emission peaks were 0.15 to 0.9 eV too low, or 4 to 26% of its gap.", "These further numbers aren't settled. A state at a charge of +1 isn't counted, since this method can't put a further, loosely held hole on the same footing as the trapped first one. If it is counted, then by r²SCAN+rVV10's own states, at +3, +2, +1, 0 and −1, without the trapped one, (+1/0) lies 0.24 eV above the valence-band top.", "With the Fermi level less than 0.08 eV below the conduction-band bottom its energy is below zero, so it would form until it had pushed the Fermi level back.", "The supercell's shape and volume were held, and the strain around this K reaches its images, so the formation energies may be too high or too low.", "HSE06 often makes so wide a gap too narrow, by a few tenths of an eV or, in the widest, by over 2 eV, so levels may lie further from one edge or both than is given, and one just inside the true gap may be missed. The edges' error also passes into the formation energies of charged states, and of those with a shallow or localised carrier.", "The chemical potentials rest on energies at 0 K in r²SCAN+rVV10, by our DFT code, of the elements, the host and any competing phases, each relaxed within its symmetry and searched for lower magnetic states in small cells. Those phases were picked from lists of known and predicted crystals by earlier calculations and learned potentials' estimates, so one may have been missed. Unmeasured cells that seem to be only the host with a little of the guest weren't counted.", "The potentials depend on a compound of which our lists have no measured structure. If it isn't really so stable, the defect would usually cost less."], "on HSE06": ["Our DFT code then relaxed the perfect cell and six of the defect's structures in HSE06, on the same lattice but without dispersion forces. The perfect cell's atoms hardly moved. The valence-band top and the gap of 2.75 eV are HSE06's by our DFT code for the crystal's own cell, whose atoms were relaxed likewise, but on a k-mesh and with its symmetry kept. That hardly changed the gap.", "At each structure's end our DFT code searched for a lower electronic state, with the net spin free. The atoms were held in that search, so it can miss a state that is lower only once they have moved. For the states that count it found none more than 0.03 eV lower.", "With r²SCAN+rVV10, VASP also relaxed the states that are stable or nearly so in a larger supercell, of 96 atoms whose images lie 15.8 Å apart, and corrected them likewise. That changed their energies by −0.02 eV at 0 and +0.02 eV at −1. One more state was run in that cell, but at a charge of 0 in a form that isn't r²SCAN+rVV10's stable one, a carrier that was held in the first cell didn't stay localised there by our test, which can be too strict, so its energy is less sure. HSE06 wasn't run in that cell, and its energies at those charges are given the same changes. Any other charge takes the change of the nearest one that was repeated without a trapped carrier. Where its own hole is spread and not trapped, that state takes the change of the one without it.", "Counting from the valence-band top, the study from r²SCAN+rVV10's energies, in the same gap, has (0/−1) at 0.90 eV. That study's energy at a charge of 0 isn't plain r²SCAN's, whose self-interaction tends to spread a carrier. The trapped hole's energy is taken from its orbital, as calculated in the same structure without that carrier.", "At a charge of −1, it has 4 Te at 3.19 Å, where Cd had 4 Te at 2.83 Å. At a charge of 0, with one unpaired electron and 55% of the atoms' spin on one Te, it has 4 Te at 3.23 to 3.28 Å, where Cd had 4 Te at 2.83 Å, and lies 0.5 Å off the site, and one Te atom has moved 0.9 Å away from the defect's site. At a charge of +1, with two unpaired electrons and 58% of the atoms' spin on two Te, it has 4 Te at 3.30 to 3.33 Å, where Cd had 4 Te at 2.83 Å, and lies 0.8 Å off the site, and 2 Te atoms have moved 0.9 Å away from the defect's site.", "The defect's own relaxation in HSE06 gained 0.03 eV at +3, 0.07 eV at +2, 0.02 eV at +1, 0.01 eV at 0 and 0.00 eV at −1. With self-interaction taken out, the study in r²SCAN traps a hole 0.90 eV from the valence-band top, at a charge of 0. Methods can differ by half an eV or more on such a carrier, even on one structure.", "Of that relaxation, 0.04 eV is the correction for the cell's size, mostly for the ions' polarisation beyond it. The motion and its forces are only those within the cell. By the forces that set off that motion, the phonons' mean energy is 23 meV. That makes the band 0.19 eV wide at half its height in the cold, and 0.30 eV at 300 K. The two states' parabolas cross 3.0 eV up, which is the classical barrier to capture without light. Any error in HSE06's gap passes into these energies. Stiff modes rule the phonons' mean energy, and far softer ones the atoms' motion, so that Huang–Rhys factor can't be trusted. This hybrid's light, as it's calculated here, wasn't checked against measurement. In r²SCAN+rVV10 a carrier at a charge of 0 didn't stay localised in the larger supercell. The hybrid wasn't run there, so the first cell's small size may be what holds its own, and this capture's numbers are less sure.", "No starting structure put a second hole into the first one's distortion, so a state with two may lie lower than any here, which would deepen its level or add one.", "The level (+1/0) lies so near the valence-band top that the charge +1 may not be stable. HSE06 often makes so wide a gap too narrow, by a few tenths of an eV or, in the widest, by over 2 eV, so levels may lie further from one edge or both than is given, and one just inside the true gap may be missed.", "The search can miss holes that are trapped on separate anions, and the hybrid was given a further start for them only where its notes say so, on one choice of atoms. So a state with several holes may lie lower than any here, by some tenths of an eV or more, which would move or add levels on the valence band's side."], "on DD-RSH-CAM": ["Our DFT code then relaxed the perfect cell and six of the defect's structures in DD-RSH-CAM, on the same lattice but without dispersion forces. The perfect cell's atoms moved by up to 0.01 Å, which gained 0.00 eV, and the defect's structures were given the same moves beforehand. The valence-band top and the gap of 3.36 eV are DD-RSH-CAM's by our DFT code for the crystal's own cell, whose atoms were relaxed likewise, but on a k-mesh and with its symmetry kept. That narrowed the gap by 0.01 eV. DD-RSH-CAM's share of exact exchange falls from 100% at short range to 18% at long range, which is the inverse of the crystal's electronic permittivity, and is half way between at 0.4 Å.", "At each structure's end our DFT code searched for a lower electronic state, with the net spin free. The atoms were held in that search, so it can miss a state that is lower only once they have moved. For the states that count it found none more than 0.03 eV lower.", "With r²SCAN+rVV10, VASP also relaxed the states that are stable or nearly so in a larger supercell, of 96 atoms whose images lie 15.8 Å apart, and corrected them likewise. That changed their energies by −0.02 eV at 0 and +0.02 eV at −1. One more state was run in that cell, but at a charge of 0 in a form that isn't r²SCAN+rVV10's stable one, a carrier that was held in the first cell didn't stay localised there by our test, which can be too strict, so its energy is less sure. DD-RSH-CAM wasn't run in that cell, and its energies at those charges are given the same changes. Any other charge takes the change of the nearest one that was repeated without a trapped carrier. Where its own hole is spread and not trapped, that state takes the change of the one without it.", "Counting from the valence-band top, the study from r²SCAN+rVV10's energies, in HSE06's gap of 2.8 eV, has (0/−1) at 0.90 eV. That puts (0/−1) 1.85 eV below HSE06's conduction-band bottom. That study's energy at a charge of 0 isn't plain r²SCAN's, whose self-interaction tends to spread a carrier. The trapped hole's energy is taken from its orbital, as calculated in the same structure without that carrier.", "At a charge of −1, it has 4 Te at 3.18 Å, where Cd had 4 Te at 2.84 Å. At a charge of 0, with one unpaired electron and 60% of the atoms' spin on one Te, it has 4 Te at 3.22 to 3.28 Å, where Cd had 4 Te at 2.84 Å, and lies 0.5 Å off the site, and one Te atom has moved 0.9 Å away from the defect's site. At a charge of +1, with two unpaired electrons and 61% of the atoms' spin on two Te, it has 4 Te at 3.29 to 3.32 Å, where Cd had 4 Te at 2.84 Å, and lies 0.8 Å off the site, and 2 Te atoms have moved 0.9 Å away from the defect's site. At a charge of +2, with one unpaired electron and 58% of the atoms' spin on one Te, it has 4 Te at 3.12 to 3.42 Å, where Cd had 4 Te at 2.84 Å, and lies 1.2 Å off the site, and 3 Te atoms have moved 1.0 Å off their sites, and two Te have formed a bond of 2.79 Å.", "The defect's own relaxation in DD-RSH-CAM gained 0.04 eV at +3, 0.11 eV at +2, 0.02 eV at +1, 0.01 eV at 0 and 0.01 eV at −1. With self-interaction taken out, the study in r²SCAN traps a hole 0.90 eV from the valence-band top, at a charge of 0. Methods can differ by half an eV or more on such a carrier, even on one structure.", "Of that relaxation, 0.04 eV is the correction for the cell's size, mostly for the ions' polarisation beyond it. The motion and its forces are only those within the cell. By the forces that set off that motion, the phonons' mean energy is 23 meV. That makes the band 0.21 eV wide at half its height in the cold, and 0.32 eV at 300 K. The two states' parabolas cross 3.7 eV up, which is the classical barrier to capture without light. Any error in DD-RSH-CAM's gap passes into these energies. Stiff modes rule the phonons' mean energy, and far softer ones the atoms' motion, so that Huang–Rhys factor can't be trusted. This hybrid's light, as it's calculated here, wasn't checked against measurement. In r²SCAN+rVV10 a carrier at a charge of 0 didn't stay localised in the larger supercell. The hybrid wasn't run there, so the first cell's small size may be what holds its own, and this capture's numbers are less sure.", "That near the valence-band top, and at so high a charge, (+2/+1) may not lie in the gap at all, given the error of the correction for the cell's size.", "No starting structure put a second hole into the first one's distortion, so a state with two may lie lower than any here, which would deepen its level or add one.", "The charge +1 is stable by only 0.07 eV, which is within this method's error, so it may not be stable at all.", "The search can miss holes that are trapped on separate anions, and the hybrid was given a further start for them only where its notes say so, on one choice of atoms. So a state with several holes may lie lower than any here, by some tenths of an eV or more, which would move or add levels on the valence band's side."]}, "run_times": ["HSE06 single point, with a search for lower states, in our DFT code, 2 runs (48 atoms): 160 to 215 s each on 8 vCPUs (AMD EPYC, Intel Xeon).", "HSE06 relaxation, with a search for lower states, in our DFT code, 7 runs (48 atoms): 78 to 2,212 s each on 8 vCPUs (AMD EPYC, Intel Xeon).", "HSE06 band edges of the host in our DFT code (8 atoms): 6 s on 16 vCPUs (AMD EPYC).", "HSE06 relaxation of the host's own cell in our DFT code (8 atoms): 12 s on 8 vCPUs (Intel Xeon).", "HSE06 band edges of the host in our DFT code (8 atoms): 13 s on 8 vCPUs (Intel Xeon).", "DD-RSH-CAM single point, with a search for lower states, in our DFT code, 2 runs (48 atoms): 115 to 216 s each on 8 vCPUs (AMD EPYC).", "DD-RSH-CAM relaxation, with a search for lower states, in our DFT code, 7 runs (48 atoms): 153 to 2,573 s each on 8 vCPUs (AMD EPYC, Intel Xeon).", "DD-RSH-CAM band edges of the host in our DFT code (8 atoms): 9 s on 16 vCPUs (AMD EPYC).", "DD-RSH-CAM relaxation of the host's own cell in our DFT code (8 atoms): 51 s on 8 vCPUs (Intel Xeon).", "DD-RSH-CAM band edges of the host in our DFT code (8 atoms): 52 s on 8 vCPUs (Intel Xeon).", "HSE06 single point of a reference in our DFT code, 2 runs (1 to 2 atoms): 9 to 17 s each on 8 vCPUs (AMD EPYC).", "r²SCAN+rVV10 single point, with a search for lower states, in our DFT code, 3 runs (48 atoms): 47 to 113 s each on 8 vCPUs (AMD EPYC, Intel Xeon).", "r²SCAN+rVV10 single point of a reference in our DFT code, 2 runs (1 to 2 atoms): 4 s each on 8 vCPUs (AMD EPYC)."]}